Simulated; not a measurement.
{"formula": "Ni(NH3)2C2O4", "space_group": "C2/c", "property": "relaxed structure and formation energy", "method": {"name": "r²SCAN+U+rVV10 (U = 2.4 eV on Ni)", "program": "dft", "known_error": "On molecular and organic crystals with hydrogen in our tests, none with a Hubbard U, it put 14 formation energies 0.1 eV per atom below their measured enthalpies, and made volumes 5% too small, on average. Its competing phases and elements may have used any of our builds. Put on one zero, their energies agreed within 0.13 meV per atom in nine of ten, but about one magnetic run in fifty ended in another state."}, "notes": ["The hull is built from a list of measured and predicted phases of these elements, in the same method. Most of those were relaxed by a learned potential and then loosely by DFT, which in a few left the potential's cell as it was.", "The energies of the metals with a U, and of O₂, F₂ and Cl₂, each have a shift that is fitted to measured formation enthalpies.", "The formation energy leaves out zero-point energy, which matters with so much hydrogen, and in our tests those of compounds rich in N–H bonds lay 0.06 to 0.19 eV per atom below their measured enthalpies.", "A label such as O1 counts that element's sites, in the structure's order.", "Our list of phases has no other structure of this formula, so none was compared.", "In our tests on oxides of divalent Mn or Ni, the gap in r²SCAN with a U was mostly too narrow, by up to 1.8 eV.", "r²SCAN+U+rVV10 can choose the wrong magnetic order, or give one to a crystal that really has none."], "caution": "Some of these results are doubtful; see the notes after them.", "values": {"formation_energy_eV_per_atom": -0.838, "energy_above_hull_meV_per_atom": 37, "band_gap_eV": 3.07, "gap_is_direct": false, "least_direct_gap_eV": 3.21, "density_g_per_cm3": 2.03, "volume_Å3_per_atom": 9.87, "magnetic_order": "antiferromagnetic", "kind_of_order_is_decided_in_this_method": true, "net_moment_μB_per_formula_unit": 0.0, "dimensions_of_bonding": 1, "is_polar": false, "nearest_neighbours_Å": {"N–H": 1.02, "C–O": 1.25, "Ni–N": 2.06}, "neighbours": {"Ni": "2 N at 2.06 Å and 4 O (2 at 2.07 and 2 at 2.12 Å) [NiN₂O₄ octahedron, angles 80 to 99°]", "C": "2 O at 1.25 and 1.26 Å (126° apart) and 1 C at 1.55 Å", "O1 and O2": "1 C at 1.25 to 1.26 Å and 1 Ni at 2.07 to 2.12 Å (C–O–Ni 111 to 113°)", "N": "3 H at 1.02 Å and 1 Ni at 2.06 Å", "H1, H2 and H3": "1 N at 1.02 Å, facing 1 O at 2.01 to 2.19 Å (N–H···O 143 to 169°)"}, "lowest_mixture_of_other_formulas": [{"formula": "NH4CH2O2N", "space_group": "Ibam", "share_of_atoms": 0.733, "formation_energy_eV_per_atom": -0.74, "structure_is_from": "the Materials Project"}, {"formula": "NiCO3", "space_group": "R-3c", "share_of_atoms": 0.222, "formation_energy_eV_per_atom": -1.495, "structure_is_from": "the Materials Project"}, {"formula": "C", "share_of_atoms": 0.022}, {"formula": "Ni", "share_of_atoms": 0.022}], "energy_above_that_mixture_meV_per_atom": 37}, "measured": ["Measured at an unlisted temperature: a = 13.491 Å, b = 6.610 Å, c = 8.882 Å and β = 129.63° (Deng et al., Inorganic Chemistry, 2008; COD 4305281). The relaxed volume is 2.9% smaller. In the measured cell, the relaxed fractional coordinates put every atom but H within 0.08 Å of its measured place, and every H within 0.26 Å. A measured place of H is often rough, above all where it was found with X-rays, which hardly see H and put it too near the atom that it is bonded to.", "Measured: volume 10.17 Å³/atom (293 K, diffraction)."], "structure": {"cell": {"a": 13.055, "b": 6.725, "c": 8.651, "beta": 128.77}, "sites": [["Ni", "4e", 0, 0.2431, 0.25], ["C", "8f", 0.0589, 0.0587, 0.5893], ["O", "8f", 0.0932, 0.2128, 0.549], ["O", "8f", 0.1116, -0.0068, 0.7592], ["N", "8f", 0.1409, 0.441, 0.3093], ["H", "8f", 0.1126, 0.4422, 0.7151], ["H", "8f", 0.1941, 0.5013, 0.9487], ["H", "8f", 0.2084, 0.3636, 0.31]], "relaxed_in": "r²SCAN+U+rVV10 (U = 2.4 eV on Ni)", "before_relaxation": {"source": "a measured one from the Crystallography Open Database", "space_group": "C2/c", "cell": {"a": 13.491, "b": 6.61, "c": 8.882, "beta": 129.63}, "sites": [["Ni", "4e", 0, 0.2367, 0.25], ["C", "8f", 0.0589, 0.0604, 0.5871], ["O", "8f", 0.0948, 0.2086, 0.5454], ["O", "8f", 0.108, 0.0008, 0.7549], ["N", "8f", 0.1354, 0.443, 0.3096], ["H", "8f", 0.0973, 0.4623, 0.7171], ["H", "8f", 0.1725, 0.4995, 0.9251], ["H", "8f", 0.1949, 0.3801, 0.3124]]}}, "notes_on_the_results": {"notes": ["DFT reaches this structure both by itself and after a learned potential has taken the relaxation's first steps. No distortion of lower symmetry was looked for, except any that an order of spins or orbitals brings, so the crystal may be unstable against one.", "The strongest bonds, judged by their lengths, form chains, and the shortest contact between those is O–H at 2.01 Å. Between atoms other than H it is O–N at 3.02 Å.", "The formation energy is relative to Ni's fitted energy, graphite, O₂'s fitted energy, N₂ molecules and H₂ molecules.", "The lowest calculated mixture of competing phases rests on the fitted energy of Ni, with which that metal's compounds are usually off by 0.1 eV for each of its atoms, and seldom by over 0.3. Alloys and other metal-rich compounds of Ni are left out in r²SCAN+U+rVV10, and one of them might lower the mixture.", "Occupations of the d shells' natural orbitals, out of 1 for each spin, with U = 2.4 eV on Ni: Ni, majority 1.00 × 5 and minority 1.00, 0.99 × 2, 0.16, 0.13.", "The band gap is indirect, from the zone-boundary point k = (1, 0, −0.5) to the zone-boundary point k = (0.5, 0.5, 0). The least direct gap lies at a point near k = (0.59, 0, −0.15). Here k is in the reciprocal axes of the conventional cell."]}, "run_times": {"relaxation_and_ground_state": ["The learned potential PET-OMat, first guess at the structure, which DFT may not use (30 atoms): 12 s on 4 vCPUs (Intel Xeon).", "r²SCAN+U+rVV10 single point, 16 runs (spin-polarised): from 6 s (30 atoms, 24 k-points, light settings) to 11 s (60 atoms, 15 k-points, light settings) on 16 vCPUs (AMD EPYC), summing to 2.4 min.", "r²SCAN+U+rVV10 single point (30 atoms, 24 k-points, light settings): 9 s on 4 vCPUs (AMD EPYC).", "r²SCAN+U+rVV10 relaxation, 4 runs (30 atoms, spin-polarised): from 16 s (24 k-points, 9 steps) to 36 s (144 k-points, 3 steps) on 16 vCPUs (AMD EPYC), summing to 97 s.", "r²SCAN+U+rVV10 single point with band energies, 3 runs (30 atoms, 144 k-points, spin-polarised): from 30 s (bands at 11 k-points) to 42 s (bands at 77 k-points) on 16 vCPUs (AMD EPYC), summing to 1.8 min.", "Together these used 94 vCPU-minutes."]}}